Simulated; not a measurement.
{"material": "amorphous SiO₂/largely crystalline HfO₂ with an oxide layer of 50% Po and 50% Zr", "family": "dipole layers between amorphous silica and largely crystalline hafnia", "design": {"dopant": "Zr", "codopant": "Po", "share": 50}, "added_cations_1e14_per_cm2": {"Po": 3.63, "Zr": 3.63}, "method": "Learned potentials made this structure. NEP89 quenched the two films, and PET-MAD relaxed them, and then, with every mass set to 25 u, melted the middle of the stack at 5000 K, held it at 3200 K for 4.5 ps, cooled it to 1400 K in 9 ps and then to 100 K, and relaxed it. r²SCAN at 500 eV (PAW, Γ point, dipole correction) then relaxed it for up to 12 steps, towards 0.12 eV/Å. Atoms tagged 0 stayed where the potentials put them, and those tagged 2 moved as one body. The undoped stacks' and crystalline oxides' values were calculated beforehand in the DFT code, with the same PAW files. A threshold shift is the vacuum step of a blank, which is the same stack with a layer of HfO₂, less this stack's.", "check_against_measurements": "This method missed its check: for six elements, differences between mean shifts were 0.32 V off, where 0.25 was allowed and predicting no change gives 0.44. That supports a large change's direction, and not its size. The other quantities are unchecked. No measured shift was compared for Po. No measured shift was compared for Zr.", "limits": "There is no silicon channel, gate metal or fixed charge, and the layer was put at the interface by hand. The potentials have no explicit long-range electrostatics. PET-MAD's energies favour large dipoles more than r²SCAN's do, so it probably exaggerates differences between layers. The slab's free faces can set its gap. The melt's height is fixed by an assumed volume for each oxide, which the added thickness mostly repeats.", "note": "This is one small glass. Its step scatters from glass to glass by 0.6 to 1.2 V, depending on the layer, so only the mean of many is a prediction. A state's shares are as the DFT code divides it among the atoms, and another division would give other shares.", "zero_of_the_shifts": "The blank only adds HfO₂ to HfO₂, which should shift nothing, yet its vacuum step lies 0.26 ± 0.05 V from that of the stack with no layer, for an unknown cause. So the zero of these shifts is unsure by about that much, and those from the blank were mostly more negative than the measured ones.", "threshold_shift_of_all_cells_V": {"mean": -0.656, "standard_error": 0.065, "cells": 125, "mean_from_the_stack_with_no_layer": -0.385}, "r2SCAN": {"vacuum_step_hafnia_less_silica_eV": -1.132, "slab_gap_eV": 3.189, "highest_filled_state_shares": {"Si": 0.02, "O": 0.93, "Hf": 0.02, "Po": 0.02, "Zr": 0.01}, "lowest_empty_state_shares": {"Si": 0.03, "O": 0.45, "Hf": 0.02, "Po": 0.5, "Zr": 0.0}, "threshold_shift_V": -0.843, "largest_force_left_eV_per_angstrom": 0.014, "dopants": {"Po": {"effective_coordination_number": 3.79, "oxygen_bond_angstrom": 2.076, "share_of_its_oxygens_on_Si": 0.33, "share_of_its_oxygens_on_Hf": 0.6}, "Zr": {"effective_coordination_number": 5.8, "oxygen_bond_angstrom": 2.11, "share_of_its_oxygens_on_Si": 0.32, "share_of_its_oxygens_on_Hf": 0.64}}, "Si_O_Si_bridges": 37, "oxygens_on_one_Si": 22, "O_O_bonds": 0}, "structure_from_the_learned_potentials": {"cell_angstrom": [10.5, 10.5, 30.0], "elements": "Si Si O O O Si O Si Si O O Si O O Si O O O O O O Si O O Si Si Si Si O O O Si O O O O Si O Si O O O O O Si O O O Si O O Si O Si O O Si O O O Si O Si O O O O O Si O Si O O O O Hf O Hf O Hf O O Hf O Hf Hf O O Hf O O O Hf O Hf O Hf O O O Hf O Hf O Hf Hf O Hf O O O O O O O O O O O O Hf O O O O Hf Hf O O Hf O O O Hf Hf Hf O Hf O O Hf O O O Po Po O O O O O O Zr Po O Po O O O O Zr O O O O Zr Zr O", "tags": "011011000100011110110110101111011001110111111100100100111010000011000100212111112222122221121212211111221112212111212121221212121222212221112211111111111111111111111111", "positions_angstrom": [[5.265, 9.789, 6.523], [7.578, 5.739, 9.58], [1.446, 5.825, 13.806], [4.364, 3.748, 6.928], [8.594, 5.076, 10.645], [1.985, 3.373, 19.713], [2.082, 4.79, 7.579], [4.171, 7.804, 8.537], [0.012, 1.104, 7.25], [4.798, 8.479, 14.38], [4.382, 6.175, 8.256], [0.307, 8.926, 6.259], [2.952, 1.602, 7.733], [3.15, 6.318, 18.542], [0.032, 8.497, 11.247], [0.793, 0.342, 16.116], [10.093, 9.651, 12.316], [5.263, 8.869, 7.901], [9.524, 2.486, 10.675], [7.2, 9.447, 15.163], [6.665, 4.502, 9.049], [1.027, 5.816, 12.268], [1.78, 2.916, 9.492], [0.81, 10.486, 6.362], [10.476, 0.162, 17.474], [8.231, 9.89, 6.496], [3.955, 9.691, 13.704], [6.305, 6.664, 12.076], [0.044, 7.042, 11.927], [3.935, 9.692, 12.088], [0.596, 0.721, 8.748], [6.41, 8.163, 14.571], [5.253, 4.812, 17.399], [3.448, 6.298, 5.888], [4.139, 8.991, 5.597], [10.214, 1.327, 13.595], [3.057, 9.445, 10.767], [6.734, 6.801, 15.394], [2.056, 1.378, 9.066], [1.558, 8.854, 10.855], [9.456, 8.403, 10.037], [5.703, 1.861, 16.698], [6.752, 6.798, 10.511], [6.405, 2.847, 11.3], [9.851, 4.094, 10.568], [3.685, 4.226, 13.034], [1.498, 8.148, 5.468], [10.365, 4.466, 9.055], [4.08, 5.973, 17.204], [6.758, 9.815, 5.837], [2.825, 8.132, 7.678], [5.72, 3.502, 9.971], [8.307, 6.558, 8.348], [2.994, 7.885, 6.071], [0.272, 4.429, 11.847], [2.882, 0.412, 10.061], [3.777, 5.204, 11.721], [8.932, 0.849, 6.887], [4.562, 0.58, 14.299], [9.318, 9.075, 5.57], [3.603, 5.219, 7.148], [0.397, 2.699, 7.14], [4.455, 2.186, 7.535], [5.073, 0.924, 6.698], [4.436, 4.361, 10.496], [2.344, 5.816, 11.303], [5.297, 2.321, 8.934], [10.45, 8.149, 7.677], [1.056, 3.74, 8.249], [3.934, 8.297, 10.027], [9.045, 8.014, 8.507], [8.076, 9.159, 7.929], [2.014, 5.621, 24.472], [3.324, 2.697, 15.732], [9.009, 5.621, 24.469], [0.185, 5.791, 20.431], [0.572, 3.615, 15.113], [3.772, 5.653, 20.409], [2.022, 6.924, 20.664], [7.276, 0.551, 20.359], [9.002, 2.811, 24.528], [2.008, 0.37, 24.478], [0.26, 1.662, 24.106], [0.264, 0.409, 22.523], [9.186, 3.056, 15.281], [9.016, 9.5, 23.009], [9.014, 0.372, 24.48], [0.26, 3.135, 22.72], [3.761, 6.91, 24.105], [9.024, 1.756, 20.616], [1.969, 9.804, 20.882], [5.511, 8.06, 24.532], [7.093, 5.742, 20.347], [5.507, 0.37, 24.465], [1.989, 8.155, 19.026], [7.269, 0.403, 22.522], [2.012, 4.248, 23.001], [9.03, 4.435, 20.751], [1.91, 1.852, 20.252], [8.17, 2.726, 13.342], [5.437, 2.836, 18.568], [4.874, 7.359, 17.134], [9.007, 4.246, 23.003], [7.247, 5.657, 22.523], [8.99, 3.127, 19.02], [3.815, 0.402, 20.31], [3.477, 3.814, 19.197], [5.504, 4.25, 23.005], [2.014, 2.812, 24.529], [7.379, 4.158, 15.175], [2.011, 8.063, 24.531], [3.053, 5.568, 16.026], [9.181, 9.687, 17.334], [5.543, 1.753, 20.351], [7.266, 8.381, 22.72], [7.209, 4.288, 18.895], [5.507, 5.618, 24.483], [9.12, 9.691, 20.714], [3.749, 0.401, 22.517], [7.259, 9.55, 18.857], [5.512, 9.492, 23.002], [5.504, 2.811, 24.529], [0.207, 7.096, 18.903], [3.762, 8.377, 22.712], [5.531, 9.764, 20.819], [3.756, 1.661, 24.099], [0.501, 9.992, 14.319], [3.758, 3.125, 22.704], [5.473, 4.516, 20.905], [7.261, 6.91, 24.107], [0.264, 8.381, 22.71], [0.266, 5.658, 22.518], [7.254, 3.131, 22.71], [0.208, 0.506, 20.394], [0.264, 6.914, 24.101], [2.013, 9.498, 23.003], [3.766, 5.654, 22.521], [5.506, 8.439, 18.677], [5.439, 9.885, 17.181], [2.362, 9.604, 14.066], [7.257, 1.664, 24.101], [9.016, 8.06, 24.532], [0.571, 4.0, 19.105], [8.978, 4.03, 17.085], [6.241, 3.525, 13.416], [0.466, 6.773, 15.998], [3.684, 9.245, 19.07], [7.4, 1.722, 18.594], [4.7, 6.482, 12.104], [7.165, 6.936, 18.54], [8.844, 6.906, 20.505], [6.842, 7.884, 12.977], [7.288, 0.152, 16.822], [8.877, 1.179, 12.106], [10.234, 1.493, 18.388], [3.921, 0.813, 16.368], [10.303, 8.226, 14.793], [1.97, 4.447, 20.975], [0.749, 9.84, 18.705], [9.045, 6.864, 16.968], [8.872, 8.063, 18.767], [5.325, 6.957, 20.219], [8.646, 1.356, 15.963], [6.891, 5.27, 12.715], [1.659, 8.058, 16.96], [7.352, 5.501, 16.797], [2.448, 4.13, 14.769], [3.912, 1.41, 18.51]]}, "structure_after_r2SCAN": {"cell_angstrom": [10.5, 10.5, 30.0], "elements": "Si Si O O O Si O Si Si O O Si O O Si O O O O O O Si O O Si Si Si Si O O O Si O O O O Si O Si O O O O O Si O O O Si O O Si O Si O O Si O O O Si O Si O O O O O Si O Si O O O O Hf O Hf O Hf O O Hf O Hf Hf O O Hf O O O Hf O Hf O Hf O O O Hf O Hf O Hf Hf O Hf O O O O O O O O O O O O Hf O O O O Hf Hf O O Hf O O O Hf Hf Hf O Hf O O Hf O O O Po Po O O O O O O Zr Po O Po O O O O Zr O O O O Zr Zr O", "tags": "011011000100011110110110101111011001110111111100100100111010000011000100212111112222122221121212211111221112212111212121221212121222212221112211111111111111111111111111", "positions_angstrom": [[5.265, 9.789, 6.523], [7.562, 5.75, 9.576], [1.368, 5.91, 13.732], [4.364, 3.748, 6.928], [8.572, 5.082, 10.64], [1.643, 3.309, 19.618], [2.082, 4.79, 7.579], [4.171, 7.804, 8.537], [0.012, 1.104, 7.25], [4.63, 8.443, 14.329], [4.382, 6.175, 8.256], [0.307, 8.926, 6.259], [2.952, 1.602, 7.733], [2.826, 6.295, 18.492], [-0.015, 8.544, 11.22], [0.529, 0.361, 16.077], [10.025, 9.709, 12.258], [5.263, 8.869, 7.901], [9.491, 2.486, 10.676], [7.0, 9.41, 15.157], [6.665, 4.502, 9.049], [0.964, 5.857, 12.198], [1.781, 2.916, 9.491], [0.81, 10.486, 6.362], [10.194, 0.136, 17.42], [8.231, 9.89, 6.496], [3.849, 9.71, 13.701], [6.21, 6.667, 12.037], [-0.025, 7.072, 11.859], [3.856, 9.717, 12.09], [0.596, 0.721, 8.748], [6.235, 8.132, 14.54], [4.947, 4.819, 17.38], [3.448, 6.298, 5.888], [4.139, 8.991, 5.597], [10.074, 1.372, 13.565], [3.02, 9.453, 10.753], [6.497, 6.762, 15.359], [2.056, 1.378, 9.066], [1.518, 8.881, 10.836], [9.415, 8.455, 10.016], [5.396, 1.909, 16.675], [6.715, 6.808, 10.486], [6.359, 2.828, 11.281], [9.822, 4.091, 10.554], [3.607, 4.275, 13.001], [1.498, 8.148, 5.468], [10.365, 4.466, 9.055], [3.771, 5.963, 17.164], [6.758, 9.815, 5.837], [2.825, 8.132, 7.678], [5.701, 3.513, 9.96], [8.307, 6.558, 8.348], [2.994, 7.885, 6.071], [0.236, 4.438, 11.834], [2.883, 0.424, 10.059], [3.702, 5.229, 11.67], [8.932, 0.849, 6.887], [4.498, 0.562, 14.314], [9.318, 9.075, 5.57], [3.603, 5.219, 7.148], [0.397, 2.699, 7.14], [4.455, 2.186, 7.535], [5.073, 0.924, 6.698], [4.407, 4.367, 10.478], [2.271, 5.821, 11.218], [5.297, 2.321, 8.934], [10.45, 8.149, 7.677], [1.056, 3.74, 8.249], [3.911, 8.318, 10.016], [9.045, 8.014, 8.507], [8.076, 9.159, 7.929], [1.668, 5.509, 24.382], [3.01, 2.629, 15.53], [8.664, 5.509, 24.379], [-0.142, 5.729, 20.365], [0.284, 3.758, 15.051], [3.435, 5.585, 20.333], [1.703, 6.843, 20.627], [6.945, 0.489, 20.291], [8.657, 2.7, 24.438], [1.663, 0.258, 24.388], [-0.085, 1.55, 24.016], [-0.081, 0.297, 22.433], [8.932, 3.072, 15.258], [8.67, 9.388, 22.919], [8.669, 0.26, 24.39], [-0.086, 3.023, 22.63], [3.416, 6.799, 24.014], [8.697, 1.677, 20.566], [1.636, 9.704, 20.795], [5.165, 7.949, 24.442], [6.748, 5.686, 20.272], [5.161, 0.258, 24.375], [1.672, 8.117, 19.01], [6.924, 0.292, 22.432], [1.667, 4.136, 22.911], [8.711, 4.35, 20.676], [1.571, 1.79, 20.172], [7.999, 2.744, 13.3], [5.113, 2.826, 18.567], [4.543, 7.355, 17.055], [8.661, 4.134, 22.913], [6.902, 5.545, 22.432], [8.666, 3.069, 18.97], [3.478, 0.339, 20.226], [3.127, 3.76, 19.095], [5.159, 4.139, 22.915], [1.668, 2.701, 24.439], [7.107, 4.137, 15.128], [1.666, 7.951, 24.44], [2.737, 5.514, 16.013], [8.894, 9.673, 17.292], [5.214, 1.682, 20.303], [6.92, 8.269, 22.63], [6.903, 4.243, 18.819], [5.161, 5.507, 24.393], [8.806, 9.591, 20.593], [3.404, 0.29, 22.427], [6.948, 9.507, 18.79], [5.167, 9.38, 22.911], [5.158, 2.699, 24.439], [-0.113, 7.104, 18.904], [3.417, 8.265, 22.622], [5.197, 9.683, 20.714], [3.411, 1.55, 24.008], [0.366, 10.029, 14.259], [3.413, 3.013, 22.614], [5.132, 4.415, 20.78], [6.915, 6.798, 24.016], [-0.081, 8.269, 22.62], [-0.08, 5.546, 22.427], [6.908, 3.019, 22.62], [-0.123, 0.444, 20.326], [-0.081, 6.803, 24.01], [1.668, 9.387, 22.913], [3.42, 5.542, 22.431], [5.187, 8.417, 18.606], [5.158, 9.893, 17.124], [2.252, 9.69, 14.079], [6.911, 1.552, 24.01], [8.671, 7.949, 24.442], [0.245, 3.952, 19.009], [8.692, 4.02, 17.052], [6.054, 3.518, 13.355], [0.164, 6.803, 15.918], [3.363, 9.215, 18.97], [7.086, 1.676, 18.553], [4.603, 6.529, 12.022], [6.848, 6.909, 18.471], [8.499, 6.817, 20.443], [6.731, 7.871, 12.964], [7.016, 0.148, 16.779], [8.745, 1.247, 12.085], [9.913, 1.46, 18.33], [3.672, 0.821, 16.305], [10.1, 8.292, 14.717], [1.634, 4.36, 20.888], [0.483, 9.834, 18.635], [8.796, 6.843, 16.921], [8.552, 8.036, 18.749], [4.995, 6.884, 20.141], [8.354, 1.365, 15.893], [6.738, 5.242, 12.652], [1.337, 8.025, 16.929], [7.079, 5.475, 16.778], [2.193, 4.152, 14.677], [3.592, 1.368, 18.442]]}, "run_times": ["melt and quench of 2 cells with the learned potential PET-MAD, 64 runs (168 atoms): 2,238 to 5,325 s each on 4 vCPUs (AMD EPYC, Intel Xeon).", "r²SCAN relaxation, 127 runs (168 atoms): 553 to 5,381 s each on 16 vCPUs (AMD EPYC, Intel Xeon).", "HSE06 single point, 4 runs (168 atoms): 785 to 1,457 s each on 16 vCPUs (AMD EPYC, Intel Xeon)."]}